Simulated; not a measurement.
{"formula": "CaIn12Sn6", "space_group": "R-3", "property": "electric field gradients and quadrupole couplings", "method": {"name": "r²SCAN", "program": "dft", "known_error": "In our tests on 74 crystals, 83 quadrupole couplings of various elements lay typically 10% from the measured ones, and within 25% four times in five, though small ones can be far off."}, "notes": ["The gradients are for atoms at rest. Vzz is the tensor's principal value of largest size. A coupling is the size of eQVzz/h, for the isotope's tabulated quadrupole moment Q (Stone, IAEA, INDC(NDS)-0833, 2021). A site's number counts its element's sites in the structure's order.", "Spin–orbit coupling is left out, which can move the gradients at and beside In and Sn. In our tests it moved some heavy elements' by next to nothing, and Bi's in Bi₂Se₃ by over half.", "The remaining notes are on the crystal's structure and ground state.", "r²SCAN puts grey tin, the reference for Sn, about 0.1 eV per atom too far below white tin, the metal (against the real difference in Mehl et al., arXiv:2010.07168). So a metal's formation energy can be about 0.1 eV too high for each Sn atom, as our fit to measured intermetallics also finds, with a wide scatter. That changes its energy above the hull only where elemental Sn is a competing phase."], "caution": "Some of these results are doubtful; see the notes after them.", "values": {"sites": {"Ca": {"Vzz_1e21_V_per_m2": 2.09, "asymmetry": 0.0, "isotope": "43Ca", "quadrupole_coupling_size_MHz": 2.06, "highest_NQR_line_MHz": 0.442}, "In1": {"Vzz_1e21_V_per_m2": -5.26, "asymmetry": 0.76, "Vzz_axis": "at 38° to its shortest bond (to Sn)", "isotope": "115In", "quadrupole_coupling_size_MHz": 98.2, "highest_NQR_line_MHz": 15.6}, "In2": {"Vzz_1e21_V_per_m2": -3.48, "asymmetry": 0.46, "Vzz_axis": "at 20° to its shortest bond (to In)", "isotope": "115In", "quadrupole_coupling_size_MHz": 64.9, "highest_NQR_line_MHz": 10.6}, "Sn": {"Vzz_1e21_V_per_m2": 11.6, "asymmetry": 0.37}}}, "structure": {"cell": {"a": 10.38, "c": 17.175}, "sites": [["Ca", "3a", 0, 0, 0], ["In", "18f", -0.0019, 0.1742, 0.1716], ["In", "18f", 0.0853, 0.2137, 0.4227], ["Sn", "18f", 0.0216, 0.475, 0.3535]], "relaxed_in": "r²SCAN", "starting_structure": "a calculated one from the Alexandria database"}, "ground_state": {"method": "r²SCAN", "program": "dft", "energy_above_hull_meV_per_atom": 79, "magnetic_order": "none"}, "notes_on_the_results": {"notes": ["At In1, a coarser mesh of k-points changes the gradient by 5%.", "At In2, a coarser mesh of k-points changes the gradient by 6%.", "By Löwdin's projections, In1's p orbital along the axis of Vzz holds 0.64 electrons, and the two across it 0.56 each on average; In2's p orbital along the axis of Vzz holds 0.61 electrons, and the two across it 0.56 each on average. These counts move charge from anions to cations, so they compare only between sites with like neighbours, and to about 0.03 electron. In our tests an imbalance of under 0.2 electron followed the gradient poorly.", "At Ca and Sn, a coarser mesh of k-points may change the gradient by up to a quarter, or by 0.04 × 10²¹ V/m² where it is small."]}, "run_times": {"this_property": ["r²SCAN single point with electric field gradients, 2 runs (19 atoms): 19 s (175 k-points) and 40 s (400 k-points) on 16 vCPUs (Intel Xeon).", "r²SCAN single point (19 atoms, 175 k-points): 44 s on 16 vCPUs (Intel Xeon).", "Together these used 27 vCPU-minutes."]}}